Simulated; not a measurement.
{"formula": "Li2O", "space_group": "Fm-3m", "property": "the elastic constants, and the bulk, shear and Young's moduli, in a hybrid", "method": {"name": "small strains in a hybrid, starting from the crystal as relaxed in r²SCANh", "program": "dft", "run_in": "r²SCANh", "as_run": ["The DFT code strained the relaxed crystal in r²SCANh. Its stresses are corrected for a coarse k-mesh by runs of r²SCAN."], "in_general": "The crystal is strained slightly along each independent direction, in the hybrid that relaxed it and its own magnetic order. Each cell's atoms are relaxed on a coarse k-mesh, and r²SCAN's change of stress on a fine one corrects for that, except in a magnetic or correlated insulator, or where a strain nearly closes r²SCAN's gap. The moduli are Hill's means at 0 K. The DFT code relaxes the crystal and each strained cell's atoms, and gives the stresses. Our own scripts combine them and fit the constants."}, "notes": ["The DFT code strained the relaxed crystal in r²SCANh. Its stresses are corrected for a coarse k-mesh by runs of r²SCAN."], "structure": {"cell": {"a": 4.559}, "sites": [["Li", "8c", 0.25, 0.25, 0.25], ["O", "4a", 0, 0, 0]], "relaxed_in": "r²SCANh", "starting_structure": "a measured one from the Crystallography Open Database"}, "values": {"bulk_modulus_in_GPa": 90, "shear_modulus_in_GPa": 78, "Young's_modulus_in_GPa": 181}, "notes_on_the_results": {"notes": ["Elastic constants in GPa (atoms relaxed under strains of about 1%): C₁₁ = 223, C₁₂ = 22.7, C₄₄ = 65.4.", "A polycrystal, by Hill's mean: bulk modulus 89.6 GPa, shear modulus 77.7 GPa, Young's modulus 181 GPa, Poisson's ratio 0.16.", "Held at the hybrid's lattice and not its own, and with its atoms relaxed, r²SCAN gives a bulk modulus of 90.4 GPa and a shear modulus of 77.6 GPa."]}, "run_times": {"this_calculation": ["r²SCAN relaxation in a fixed cell for the elastic constants, 3 runs (3 atoms, 9×9×9 k-mesh): from 2 s (1 step) to 4 s (3 steps) on 4 vCPUs (AMD EPYC), summing to 9 s.", "r²SCANh relaxation in a fixed cell for the elastic constants, 2 runs (3 atoms, 5×5×5 k-mesh, 1 step): 3 to 6 s each on 16 vCPUs (AMD EPYC).", "r²SCAN single point for the elastic constants, 4 runs (3 atoms): from 1 s (5×5×5 k-mesh) to 2 s (9×9×9 k-mesh) on 4 vCPUs (AMD EPYC), summing to 5 s.", "Together these used 3.3 vCPU-minutes."]}}